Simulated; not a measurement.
{"formula": "ZnNiTe", "space_group": "R3m", "property": "orbital make-up of the electronic states", "method": {"name": "r²SCAN+rVV10, with Löwdin's projections of the states", "program": "our DFT code", "known_error": "In our tests on 61 crystals, our DFT code and VASP agreed within 0.05 eV on a centre and 1 point on a share nine times in ten, but another choice of orbitals often changes a share by 10 to 60% of itself, and typically moves a centre by 0.1 eV, or by 0.3 for an early metal's d and 0.7 for a metal's p."}, "notes": ["Our DFT code projects the states on free atoms' orbitals, made orthogonal by Löwdin's method, and our own script averages over energy, so counts and shares are approximate.", "A shell's centre is the mean energy of the middle 80% of its filled states, over all its element's atoms, and its marks are the means around their 10% and 90% points. Its count includes its share of the bonds, so a formally empty shell has one too.", "In our tests against measurement (in arXiv:1505.05245 and arXiv:2007.11150), r²SCAN put the d states of Zn and Cd 1.6 to 3.2 eV too high.", "Energies are from the Fermi level, and states are counted down to −12 eV, or −17 for Zn 3d, Te 5s and Te 5p. A shell may have gaps between its marks, so its centre is a mean and needn't be a level. Weight in a distant band can pull a mark far out, and the centre too.", "Densities of states are of both spins, and are converged to about 5%, except beside narrow peaks and in dips. Those at the Fermi level are averaged over about 0.1 eV, so beside a steep edge they take in its tail.", "The rest of the states lies in shells that aren't named, such as most elements' outer s, or in no orbital, as between the atoms. Most metals' empty p shells aren't projected on, so their neighbours' counts and shares take in part of that weight.", "These states are calculated without spin–orbit coupling, which would split Te 5p."], "values": {"filled_shells": {"Zn 3d": {"electrons_per_atom": 10.0, "centre_eV": -7.31, "lower_mark_eV": -7.7, "upper_mark_eV": -6.8}, "Ni 3d": {"electrons_per_atom": 9.0, "centre_eV": -1.84, "lower_mark_eV": -3.6, "upper_mark_eV": -0.7}, "Te 5s": {"electrons_per_atom": 1.9, "centre_eV": -11.45, "lower_mark_eV": -12.6, "upper_mark_eV": -6.5}, "Te 5p": {"electrons_per_atom": 4.5, "centre_eV": -3.13, "lower_mark_eV": -5.9, "upper_mark_eV": -0.6}}, "states_at_the_fermi_level_per_eV_per_atom": 0.56, "mean_states_per_eV_per_atom_in_ranges_from_the_fermi_level": {"−1.5 to 0 eV": 1.07, "−0.3 to 0 eV": 0.67, "0 to 0.3 eV": 0.41, "0 to 1.5 eV": 0.25}, "shares_at_the_fermi_level_percent": {"Te 5p": 45, "Ni 3d": 43, "Zn 3d": 1, "the rest": 11}, "states_at_the_fermi_level_per_eV_per_atom_of_its_element": {"Zn 3d": 0.019, "Ni 3d": 0.72, "Te 5s": 0.007, "Te 5p": 0.74}}, "structure": {"cell": {"a": 4.042, "c": 24.47}, "sites": [["Zn", "3a", 0, 0, 0], ["Zn", "3a", 0, 0, 0.3971], ["Ni", "3a", 0, 0, 0.1026], ["Ni", "3a", 0, 0, 0.7123], ["Te", "3a", 0, 0, 0.6098], ["Te", "3a", 0, 0, 0.8143]], "relaxed_in": "r²SCAN+rVV10", "starting_structure": "a calculated one from the Alexandria database"}, "ground_state": {"method": "r²SCAN+rVV10", "program": "our DFT code", "energy_above_hull_meV_per_atom": 72, "magnetic_order": "none"}, "notes_on_the_results": {"notes": ["Within 1.5 eV of the Fermi level the density of states, per eV and atom and averaged over about 0.1 eV, is highest (1.81) at −1.20 eV. It stays above half of that from −2.98 to −0.63 eV, which reaches beyond those 1.5 eV. Within 1.5 eV of the Fermi level it is lowest (0.13) at the upper end of that range."]}, "run_times": {"this_property": ["Our DFT code, r²SCAN+rVV10 single point with density of states (6 atoms, 10×10×10 k-mesh, 19×19×19 k-mesh for the density of states): 24 s on 16 vCPUs (AMD EPYC)."]}}